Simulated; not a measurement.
{"formula": "Al5C3N", "space_group": "P6_3/mmc", "property": "surface energy and band edges", "of": {"face": "(1 0 -1 2)", "termination": "half a plane of Al, with Al at 0.34 Å, half a plane of N at 0.53 Å, C at 0.85 Å, half a plane of Al at 1.07 Å and Al at 1.26 Å beneath it as cut"}, "method": {"name": "r²SCAN on a slab, with HSE06 for the band edges that are marked so", "program": "dft", "known_error": "In our tests on ten faces, ionisation energies were on average 0.4 eV off in HSE06 and 0.8 in r²SCAN, and up to 1.1 and 1.7 too low (MgO), and seven faces' affinities 0.3 and 0.4 eV off on average, and up to 0.9 and 1.2; the surface energy is untested."}, "notes": ["The band edges given are the crystal's own.", "The surface stress is rough: in our test on one face of a metal, it went from 0.8 to 1.9 N/m with the mesh and the thickness.", "The cut isn't flat, but goes round some atoms.", "The cut breaks 13.9 Al–C (1.94 to 2.16 Å) and 2.8 Al–N (1.92 Å) bonds per nm², for the two new faces together.", "The slab is bare and stoichiometric. A learned potential (PET-OMat) chose its cut and starting positions, from which r²SCAN relaxed it, with its middle held. A reconstruction may have been missed.", "The remaining notes are on the crystal's structure and ground state.", "A measured crystal that otherwise matches it is reported with a distortion to a lower symmetry, which the calculated one lacks.", "The gap in r²SCAN is typically 20 to 30% too narrow, by our tests."], "caution": "Some of these results are doubtful; see the notes after them.", "structure": {"cell": {"a": 3.328, "c": 20.804}, "sites": [["Al", "2c", "1/3", "2/3", 0.25], ["Al", "4e", 0, 0, 0.1541], ["Al", "4f", "1/3", "2/3", 0.0479], ["C", "2a", 0, 0, 0], ["C", "4f", "1/3", "2/3", 0.1401], ["N", "2b", 0, 0, 0.25]], "relaxed_in": "r²SCAN", "starting_structure": "a measured one from the Crystallography Open Database", "slab": {"atoms": 108, "thickness_A": 16.7, "surface_cell": {"a": 3.33, "b": 21.59, "gamma": 90.0}}}, "values": {"surface_energy_J_per_m2": 2.23, "ionisation_energy_eV": 4.01, "electron_affinity_eV": 2.17, "ionisation_energy_hse06_eV": 4.2, "electron_affinity_hse06_eV": 1.89, "work_function_eV": 3.76, "gap_at_face_eV": 0.0, "tensile_surface_stress_averaged_over_directions_N_per_m": -0.2, "outer_atoms_move_out_from_slab_middle_A": {"Al": -0.28}}, "ground_state": {"method": "r²SCAN", "program": "dft", "energy_above_hull_meV_per_atom": 46, "magnetic_order": "none"}, "notes_on_the_results": {"notes": ["The face has states of its own at the Fermi level. Moments or a larger reconstruction could open a gap and lower the energy.", "HSE06 was run on a mesh that is coarse for a slab with no gap, so its band edges are less sure.", "The surface stress isn't converged with thickness: a thinner slab gives 0.1 N/m.", "The remaining notes are on the crystal's structure and ground state.", "The crystal's relaxation began in space group P6_3mc with 18 atoms in the primitive cell, and ended within 0.03 Å of the higher symmetry of space group P6_3/mmc."]}, "run_times": {"this_property": ["The learned potential PET-OMat, first guess at the structure, which DFT may not use (18 atoms): 8 s on 4 vCPUs (Intel Xeon).", "The learned potential PET-OMat, screening and relaxations of candidate slabs, 4 runs: from 53 s (at most 128 atoms, 1 face) to 5.7 min (at most 200 atoms, 4 faces) on 16 vCPUs (AMD EPYC), summing to 12 min.", "r²SCAN single point, 8 runs: from 3 s (18 atoms, 98 k-points) to 51 s (72 atoms, 4 k-points, cell with vacuum) on 4 vCPUs (AMD EPYC), summing to 2.3 min.", "r²SCAN single point, 6 runs: from 22 s (18 atoms, 1,224 k-points) to 2.7 min (108 atoms, 51 k-points, cell with vacuum) on 16 vCPUs (AMD EPYC), summing to 5.2 min.", "r²SCAN relaxation in a fixed cell (18 atoms, 25 k-points, cell with vacuum, 3 steps): 13 s on 4 vCPUs (AMD EPYC).", "r²SCAN relaxation in a fixed cell, 6 runs (cell with vacuum): from 12 s (36 atoms, 25 k-points, 2 steps) to 12 min (108 atoms, 14 k-points, 10 steps) on 16 vCPUs (AMD EPYC), summing to 31 min.", "r²SCAN single point with band energies, 3 runs (cell with vacuum): from 11 s (36 atoms, 49 k-points, bands at 19 k-points) to 4.8 min (108 atoms, 51 k-points, bands at 16 k-points) on 16 vCPUs (AMD EPYC), summing to 6.3 min.", "r²SCAN single point with band energies, 2 runs (18 atoms, bands at 1 k-point): 4 s (49 k-points) and 5 s (98 k-points) on 4 vCPUs (AMD EPYC).", "HSE06 single point with band energies (18 atoms, 98 k-points, bands at 1 k-point): 22 s on 16 vCPUs (AMD EPYC).", "HSE06 single point, 3 runs (cell with vacuum): from 14 s (18 atoms, 16 k-points) to 16 min (72 atoms, 7 k-points) on 16 vCPUs (AMD EPYC), summing to 22 min.", "Together these used 21 vCPU-hours.", "These runs were for 3 cuts of its faces together."]}}